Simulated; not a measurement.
{"material": "amorphous SiO₂/largely crystalline HfO₂ with an oxide layer of 50% Ga and 50% Sn, at 3.6×10¹⁴ cations/cm²", "family": "thinner and thicker dipole layers between amorphous silica and largely crystalline hafnia", "design": {"dopant": "Sn", "codopant": "Ga", "share": 50, "cations": 4}, "added_cations_1e14_per_cm2": {"Ga": 1.81, "Sn": 1.81}, "method": "Learned potentials made this structure. NEP89 quenched the two films, and PET-MAD relaxed them, and then, with every mass set to 25 u, melted the middle of the stack at 5000 K, held it at 3200 K for 4.5 ps, cooled it to 1400 K in 9 ps and then to 100 K, and relaxed it. r²SCAN at 500 eV (PAW, Γ point, dipole correction) then relaxed it for up to 12 steps, towards 0.12 eV/Å. Atoms tagged 0 stayed where the potentials put them, and those tagged 2 moved as one body. The undoped stacks' and crystalline oxides' values were calculated beforehand in the DFT code, with the same PAW files. A threshold shift is the vacuum step of a blank, which is the same stack with a layer of HfO₂, less this stack's. The blank's layer has as many cations as this one. What HSE06 adds to the blank is taken from a blank with eight. No cell was tested for whether bonds still join the silica to the hafnia.", "check_against_measurements": "At this dose the method failed its check. With La, Al and Y, mean shifts from the blank were 0.165 V off, where predicting no shift gives 0.166, though the three came out in the measured order. From the stack with no layer, which wasn't the check's zero, they were 0.05 V off. The measured values were interpolated or scaled from other doses, and the other elements and quantities are unchecked at this one. No measured shift was compared for Ga. No measured shift was compared for Sn.", "limits": "There is no silicon channel, gate metal or fixed charge, and the layer was put at the interface by hand. The potentials have no explicit long-range electrostatics. PET-MAD's energies favour large dipoles more than r²SCAN's do, so it probably exaggerates differences between layers. The slab's free faces can set its gap. The melt's height is fixed by an assumed volume for each oxide, which the added thickness mostly repeats.", "note": "This is one small glass. Its step scatters from glass to glass by 0.6 to 1.2 V, depending on the layer, so only the mean of many is a prediction. A state's shares are as the DFT code divides it among the atoms, and another division would give other shares.", "zero_of_the_shifts": "The blank only adds HfO₂ to HfO₂, which should shift nothing, yet its vacuum step lies 0.21 ± 0.05 V from that of the stack with no layer, for an unknown cause. So the zero of these shifts is unsure by about that much, and those from the blank were mostly more negative than the measured ones.", "threshold_shift_of_all_cells_V": {"mean": 0.028, "standard_error": 0.079, "cells": 119, "mean_from_the_stack_with_no_layer": 0.277}, "r2SCAN": {"vacuum_step_hafnia_less_silica_eV": -1.891, "slab_gap_eV": 3.691, "highest_filled_state_shares": {"O": 0.95, "Si": 0.0, "Hf": 0.01, "Ga": 0.01, "Sn": 0.02}, "lowest_empty_state_shares": {"O": 0.54, "Si": 0.0, "Hf": 0.25, "Ga": 0.01, "Sn": 0.19}, "threshold_shift_V": 0.668, "largest_force_left_eV_per_angstrom": 0.111, "dopants": {"Ga": {"effective_coordination_number": 4.36, "oxygen_bond_angstrom": 1.881, "share_of_its_oxygens_on_Si": 0.11, "share_of_its_oxygens_on_Hf": 0.78}, "Sn": {"effective_coordination_number": 4.65, "oxygen_bond_angstrom": 1.991, "share_of_its_oxygens_on_Si": 0.2, "share_of_its_oxygens_on_Hf": 0.6}}, "Si_O_Si_bridges": 42, "oxygens_on_one_Si": 12, "O_O_bonds": 0}, "structure_from_the_learned_potentials": {"cell_angstrom": [10.5, 10.5, 28.0], "elements": "O O Si O Si O Si O O O O Si O Si O O Si O O O O O O Si O O O O Si O O O Si Si Si O O Si O O Si O Si O O Si Si O O Si O Si Si O Si Si O O O O O O O O O O O Si O O Si Si Hf O O Hf O Hf Hf O O O O O O Hf O Hf O O O O O Hf Hf O Hf Hf O O Hf Hf O O Hf Hf Hf O O Hf O Hf O O O O O O Hf Hf O O O Hf O Hf O O O O O O O O O O O O Hf O O O Hf Hf O O O O Ga O O Sn Ga O Sn", "tags": "11100011000100101010111111001111011110100100110001010000101110011011010122222211221222221121222212211121121121211122221212121121112111112112112111111111111", "positions_angstrom": [[5.534, 2.077, 9.323], [3.052, 5.691, 9.972], [0.066, 5.618, 11.947], [10.055, 2.446, 9.115], [4.059, 4.326, 6.165], [10.076, 6.903, 7.956], [2.369, 6.888, 10.794], [4.806, 3.636, 18.707], [9.13, 8.247, 6.078], [6.52, 6.773, 7.919], [8.006, 0.011, 6.01], [4.502, 9.2, 10.932], [5.602, 4.932, 6.099], [1.937, 6.441, 5.857], [1.171, 7.471, 9.889], [5.473, 0.71, 6.747], [6.752, 5.433, 13.906], [7.048, 4.171, 8.151], [7.974, 5.734, 15.042], [9.766, 10.467, 7.863], [9.076, 0.325, 10.336], [5.479, 8.401, 9.919], [4.021, 0.178, 10.324], [3.964, 1.567, 9.46], [5.281, 4.529, 9.863], [9.627, 6.901, 11.688], [3.003, 5.303, 5.319], [2.064, 6.485, 7.482], [8.633, 9.189, 13.82], [1.978, 2.711, 14.193], [3.203, 2.969, 9.9], [1.357, 6.003, 15.526], [3.913, 1.186, 6.591], [8.036, 7.155, 11.724], [6.441, 3.452, 9.453], [5.062, 9.364, 12.456], [1.632, 6.156, 12.056], [9.46, 9.825, 6.373], [7.301, 5.85, 12.406], [7.665, 1.368, 8.204], [1.809, 9.397, 6.114], [7.79, 7.476, 10.139], [6.841, 5.403, 7.096], [6.835, 9.361, 8.123], [7.708, 8.369, 12.744], [9.429, 3.238, 10.48], [6.793, 7.977, 8.978], [0.389, 10.054, 5.589], [3.007, 0.001, 5.882], [4.144, 9.468, 13.832], [3.948, 2.685, 5.872], [3.742, 4.415, 9.304], [1.074, 7.456, 8.317], [0.328, 6.162, 5.552], [9.141, 1.09, 8.879], [9.542, 6.713, 6.43], [9.646, 2.35, 11.818], [3.537, 4.511, 7.645], [3.337, 0.333, 13.571], [5.12, 1.91, 15.266], [7.785, 3.327, 10.369], [3.166, 1.264, 8.037], [1.465, 8.93, 7.677], [10.266, 4.597, 10.708], [3.261, 8.159, 11.126], [2.218, 7.992, 5.352], [8.926, 0.096, 13.055], [6.53, 2.732, 15.276], [8.254, 5.712, 6.316], [0.763, 0.337, 12.052], [6.946, 0.243, 7.253], [9.711, 0.723, 11.794], [9.887, 8.822, 22.244], [2.883, 2.324, 20.675], [8.132, 4.728, 22.671], [8.135, 0.914, 21.156], [9.881, 2.327, 20.672], [4.634, 0.914, 21.159], [3.396, 6.391, 14.789], [8.203, 1.183, 19.02], [2.883, 7.572, 20.659], [1.135, 9.966, 22.676], [9.968, 1.412, 17.008], [8.138, 9.971, 22.677], [9.885, 5.045, 20.856], [6.385, 8.823, 22.248], [6.383, 10.299, 20.866], [1.136, 6.16, 21.139], [4.807, 9.595, 15.321], [3.601, 6.872, 16.707], [4.631, 9.97, 22.681], [4.869, 8.954, 18.294], [9.89, 7.573, 20.656], [2.885, 3.578, 22.257], [6.384, 3.581, 22.252], [8.132, 2.285, 22.628], [2.828, 2.668, 18.648], [9.883, 3.579, 22.254], [9.886, 10.299, 20.86], [6.588, 3.801, 14.038], [4.441, 0.087, 16.995], [8.064, 5.142, 17.24], [4.636, 2.283, 22.632], [3.016, 1.689, 16.824], [4.728, 5.044, 17.282], [1.135, 0.913, 21.154], [9.818, 2.611, 18.552], [1.174, 6.818, 18.724], [1.135, 7.524, 22.614], [8.318, 0.199, 16.832], [1.135, 4.722, 22.672], [9.644, 7.899, 18.517], [5.366, 6.222, 14.204], [6.363, 6.327, 17.136], [6.385, 5.046, 20.851], [8.137, 7.53, 22.61], [6.38, 2.325, 20.672], [2.886, 5.043, 20.858], [3.102, 7.863, 18.43], [8.135, 6.163, 21.137], [10.224, 5.065, 13.405], [4.636, 4.727, 22.673], [8.005, 3.69, 18.662], [2.884, 8.821, 22.247], [1.223, 1.226, 18.946], [6.37, 7.691, 18.588], [1.13, 2.28, 22.629], [2.801, 4.466, 17.626], [9.903, 8.185, 14.096], [8.134, 6.389, 19.012], [6.387, 7.576, 20.658], [0.939, 10.38, 15.383], [9.614, 6.659, 16.92], [2.582, 9.588, 17.601], [3.964, 4.466, 15.434], [10.226, 9.501, 17.688], [4.638, 7.529, 22.61], [8.048, 9.501, 15.28], [6.392, 2.303, 18.584], [2.885, 10.297, 20.863], [4.588, 6.426, 19.034], [4.505, 1.184, 19.02], [4.635, 6.162, 21.137], [9.952, 6.408, 14.824], [7.802, 1.825, 15.575], [0.956, 3.783, 18.943], [9.862, 4.152, 16.944], [6.351, 0.674, 17.355], [1.051, 0.219, 17.195], [6.422, 3.727, 16.678], [7.863, 8.905, 18.155], [1.483, 0.844, 13.817], [3.456, 2.703, 15.194], [3.205, 8.129, 13.944], [0.995, 5.219, 17.412]]}, "structure_after_r2SCAN": {"cell_angstrom": [10.5, 10.5, 28.0], "elements": "O O Si O Si O Si O O O O Si O Si O O Si O O O O O O Si O O O O Si O O O Si Si Si O O Si O O Si O Si O O Si Si O O Si O Si Si O Si Si O O O O O O O O O O O Si O O Si Si Hf O O Hf O Hf Hf O O O O O O Hf O Hf O O O O O Hf Hf O Hf Hf O O Hf Hf O O Hf Hf Hf O O Hf O Hf O O O O O O Hf Hf O O O Hf O Hf O O O O O O O O O O O O Hf O O O Hf Hf O O O O Ga O O Sn Ga O Sn", "tags": "11100011000100101010111111001111011110100100110001010000101110011011010122222211221222221121222212211121121121211122221212121121112111112112112111111111111", "positions_angstrom": [[5.534, 2.087, 9.318], [3.028, 5.659, 9.985], [0.074, 5.62, 11.925], [10.055, 2.446, 9.115], [4.059, 4.326, 6.165], [10.076, 6.903, 7.956], [2.378, 6.883, 10.781], [4.713, 3.967, 18.459], [9.13, 8.247, 6.078], [6.52, 6.773, 7.919], [8.006, 0.011, 6.01], [4.517, 9.196, 10.891], [5.602, 4.932, 6.099], [1.937, 6.441, 5.857], [1.167, 7.455, 9.892], [5.473, 0.71, 6.747], [6.605, 5.662, 13.712], [7.048, 4.171, 8.151], [7.837, 5.966, 14.83], [9.766, 10.467, 7.863], [9.031, 0.358, 10.333], [5.509, 8.351, 9.94], [4.035, 0.149, 10.258], [3.969, 1.566, 9.448], [5.274, 4.536, 9.86], [9.643, 6.94, 11.777], [3.003, 5.303, 5.319], [2.064, 6.485, 7.482], [8.633, 9.359, 13.742], [1.963, 2.954, 13.845], [3.206, 2.958, 9.906], [1.253, 6.252, 15.333], [3.913, 1.186, 6.591], [8.07, 7.295, 11.645], [6.437, 3.462, 9.453], [5.088, 9.431, 12.393], [1.646, 6.19, 12.082], [9.46, 9.825, 6.373], [7.194, 6.045, 12.225], [7.665, 1.368, 8.204], [1.809, 9.397, 6.114], [7.915, 7.578, 10.054], [6.841, 5.403, 7.096], [6.835, 9.361, 8.123], [7.759, 8.543, 12.621], [9.433, 3.292, 10.436], [6.793, 7.977, 8.978], [0.389, 10.054, 5.589], [3.007, 0.001, 5.882], [4.126, 9.696, 13.702], [3.948, 2.685, 5.872], [3.738, 4.401, 9.299], [1.074, 7.456, 8.317], [0.328, 6.162, 5.552], [9.141, 1.09, 8.879], [9.542, 6.713, 6.43], [9.701, 2.432, 11.776], [3.537, 4.511, 7.645], [3.39, 0.575, 13.328], [4.998, 2.179, 15.135], [7.787, 3.356, 10.366], [3.166, 1.264, 8.037], [1.465, 8.93, 7.677], [10.262, 4.671, 10.638], [3.289, 8.141, 11.093], [2.218, 7.992, 5.352], [8.977, 0.263, 13.023], [6.414, 2.993, 15.079], [8.254, 5.712, 6.316], [0.791, 0.396, 11.869], [6.946, 0.243, 7.253], [9.738, 0.81, 11.726], [9.778, 9.179, 21.995], [2.775, 2.682, 20.426], [8.024, 5.086, 22.422], [8.027, 1.272, 20.907], [9.773, 2.684, 20.423], [4.526, 1.272, 20.91], [3.229, 6.65, 14.536], [8.117, 1.513, 18.773], [2.775, 7.93, 20.41], [1.026, 10.324, 22.427], [9.88, 1.71, 16.758], [8.03, 10.328, 22.428], [9.777, 5.403, 20.607], [6.277, 9.181, 21.999], [6.275, 10.657, 20.618], [1.028, 6.518, 20.89], [4.774, 9.858, 15.18], [3.495, 7.177, 16.45], [4.523, 10.328, 22.432], [4.77, 9.281, 18.052], [9.782, 7.93, 20.407], [2.777, 3.935, 22.008], [6.276, 3.939, 22.003], [8.024, 2.642, 22.379], [2.727, 3.019, 18.411], [9.775, 3.936, 22.005], [9.778, 10.657, 20.611], [6.436, 4.032, 13.821], [4.344, 0.434, 16.782], [7.95, 5.456, 17.029], [4.528, 2.64, 22.383], [2.865, 2.034, 16.598], [4.626, 5.377, 17.038], [1.026, 1.271, 20.905], [9.72, 2.922, 18.296], [1.07, 7.15, 18.489], [1.026, 7.882, 22.366], [8.223, 0.49, 16.63], [1.027, 5.08, 22.423], [9.548, 8.214, 18.265], [5.22, 6.46, 13.967], [6.262, 6.646, 16.897], [6.276, 5.404, 20.602], [8.029, 7.888, 22.361], [6.272, 2.683, 20.423], [2.778, 5.4, 20.609], [3.01, 8.184, 18.156], [8.027, 6.521, 20.888], [10.196, 5.048, 13.36], [4.528, 5.084, 22.424], [7.906, 4.008, 18.433], [2.776, 9.179, 21.998], [1.109, 1.566, 18.709], [6.269, 8.027, 18.335], [1.022, 2.637, 22.38], [2.702, 4.843, 17.464], [9.902, 8.383, 14.05], [8.025, 6.72, 18.772], [6.278, 7.933, 20.409], [0.958, 10.679, 15.153], [9.508, 6.938, 16.688], [2.494, 9.93, 17.387], [3.833, 4.747, 15.237], [10.159, 9.798, 17.437], [4.53, 7.887, 22.361], [7.958, 9.697, 15.153], [6.293, 2.635, 18.338], [2.776, 10.655, 20.614], [4.495, 6.767, 18.789], [4.391, 1.53, 18.774], [4.527, 6.519, 20.888], [9.841, 6.55, 14.617], [7.679, 2.075, 15.354], [0.838, 4.112, 18.717], [9.758, 4.463, 16.697], [6.259, 0.969, 17.176], [0.969, 0.545, 16.951], [6.33, 4.024, 16.449], [7.781, 9.234, 17.96], [1.527, 1.066, 13.564], [3.349, 3.0, 14.963], [3.088, 8.439, 13.829], [0.883, 5.534, 17.212]]}, "run_times": ["melt and quench of 2 cells with the learned potential PET-MAD, 64 runs (155 atoms): 1,915 to 4,981 s each on 4 vCPUs (AMD EPYC, Intel Xeon).", "r²SCAN relaxation, 128 runs (155 atoms): 108 to 999 s each on 16 vCPUs (AMD EPYC, Intel Xeon).", "HSE06 single point, 4 runs (155 atoms): 549 to 798 s each on 16 vCPUs (AMD EPYC, Intel Xeon)."]}